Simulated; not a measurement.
{"formula": "Rb3SmP2S8", "space_group": "P2_1", "property": "large polarons", "method": {"name": "r²SCAN+rVV10, by Fröhlich's model and Feynman's solution of it, from the band masses, the Born charges and the vibrations at Γ, with the response to a field in r²SCAN", "program": "our DFT code", "known_error": "In our tests on six simple semiconductors and halides, the electrons' coupling lay within 20% of the value that follows from measurements in five (listed by Devreese, arXiv:cond-mat/0004497) and was half of it in CuCl (whose measured phonon we took from memory), and holes, edges of d or f bands and compounds of Pb, Bi or Po weren't tested; none of those tests used our PAW files with 4f in the core."}, "notes": ["With 4f held in the core, the band edges are those of the other electrons, and the real crystal may have a 4f level between them.", "Masses are in electron masses, at the polar phonons' energy from each band edge, and α is the Fröhlich coupling. The model leaves out short-range forces, which can trap a carrier whatever its α.", "Here k is in the reciprocal vectors of the cell that is given.", "The remaining notes are on the crystal's structure and ground state.", "Sm is calculated as trivalent, with its 4f electrons held in the core, so their moment and levels are left out. Its PAW file is pslibrary's, regenerated with an added f projector that was set by agreement with VASP.", "Sm's empty 4f level may really lie below the conduction band, and narrow the gap.", "The gap in r²SCAN+rVV10 is usually too narrow, unless a real 4f level lies inside it."], "values": {"electron_frohlich_coupling": 3.17, "electron_polaron_binding_meV": 69, "electron_polaron_mass_m_e": 1.7, "hole_frohlich_coupling": 4.67, "hole_polaron_binding_meV": 104, "hole_polaron_mass_m_e": null, "mean_longitudinal_polar_phonon_meV": 21}, "structure": {"cell": {"a": 9.624, "b": 6.758, "c": 11.373, "beta": 89.37}, "sites": [["Rb", "2a", 0.0995, -0.001, 0.347], ["Rb", "2a", 0.1348, 0.4961, 0.0878], ["Rb", "2a", 0.3421, 0.5, 0.5657], ["Sm", "2a", 0.3888, 0.9792, 0.8493], ["P", "2a", 0.1302, 0.0018, 0.6857], ["P", "2a", 0.4067, 0.0192, 0.1607], ["S", "2a", 0.0564, 0.5072, 0.3917], ["S", "2a", 0.1497, 0.7523, 0.7891], ["S", "2a", 0.1585, 0.242, 0.7938], ["S", "2a", 0.2302, 0.9987, 0.0633], ["S", "2a", 0.3039, 0.9975, 0.5805], ["S", "2a", 0.3981, 0.2592, 0.2695], ["S", "2a", 0.433, 0.5748, 0.9557], ["S", "2a", 0.4307, 0.7703, 0.2591]], "relaxed_in": "r²SCAN+rVV10", "starting_structure": "a calculated one from the Materials Project"}, "ground_state": {"method": "r²SCAN+rVV10", "program": "our DFT code", "energy_above_hull_meV_per_atom": 0, "magnetic_order_without_4f_moments": "none"}, "notes_on_the_results": {"notes": ["ε∞ is 3.99 and ε₀ is 7.82, and 1/ε∞ − 1/ε₀, as a mean over directions, is 0.122. The longitudinal polar modes that screen most lie between 8 and 72 meV. One mean stands for them only roughly.", "Electrons, at Γ: the conductivity mass is 0.83, and α uses ⟨√m⟩² = 0.88. Summed over the polar modes, α is 3.17, and with a mean phonon of 21 meV the length √(ħ/2mω) is 14.4 Å. The polaron is bound by 68.7 meV, and its mass is 1.7. By direction and band, the masses run from about 0.47 to 1.5 or more, so one mass stands for them only roughly.", "Holes, at the zone-boundary point k = (0.5, 0, 0): the conductivity mass is 1.4, and α uses ⟨√m⟩² = 1.9. Summed over the polar modes, α is 4.67, and with a mean phonon of 21 meV the length √(ħ/2mω) is 9.7 Å. The polaron is bound by 104 meV, and its mass is 8.9. With the band's anisotropy, the coupling adds to the polaron's mass, to first order, as α = 6.76 would in a round band. By direction and band, the masses run from about 0.57 to 22 or more, so one mass stands for them only roughly. The polaron's mass counts as no value, since at so strong a coupling it rises steeply with any error in α, and the carrier may trap itself. The conductivity mass and the polaron's mass are unsure, since they depend on how the band is interpolated and averaged between the calculated directions. At Γ the valence bands are within 0.02 eV of this edge, which a parabola with that conductivity mass wouldn't be, so the holes' values are rough.", "Each band within 0.12 eV of an edge is calculated out to 0.4 Å⁻¹ from it, and interpolated smoothly between the calculated directions. The conductivity mass is from the carriers' mean squared speed in those bands, by Boltzmann's weights. Their kT is set to two fifths of the phonons' energy, so that a parabolic band's current would be carried at that energy.", "For the coupling and the range of masses, a band is taken as a parabola in each direction, which understates α and the polaron's mass where it flattens further out. Where it doesn't reach the phonons' energy, the parabola is fitted where it comes nearest to that, and is rough. In the coupling, a split-off band counts by its Boltzmann factor at 300 K, or is left out if it's over 0.04 eV away and flat in some direction. A polaron's mass is the conductivity mass times the factor that Feynman's whole solution gives for the ellipsoid that best fits its band."]}, "run_times": {"this_property": ["Our DFT code, r²SCAN+rVV10 finite-difference Γ-point phonons with their ground state (28 atoms, 24 k-points): 1.7 h on 16 vCPUs (Intel Xeon).", "Our DFT code, r²SCAN DFPT permittivity and Born charges with their ground state (28 atoms, 24 k-points, 96-point k-mesh for the field's response in a reduced basis): 4.8 min on 16 vCPUs (AMD EPYC).", "Our DFT code, r²SCAN+rVV10 single point with band energies, 2 runs (28 atoms, 12 k-points, bands at 105 k-points): 42 to 99 s each on 16 vCPUs.", "Together these used 30 vCPU-hours."]}}